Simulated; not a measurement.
{"formula": "ScMgHf2", "space_group": "P4mm", "property": "electric field gradients and quadrupole couplings", "method": {"name": "r²SCAN", "program": "dft", "known_error": "In our tests on 74 crystals, none a known magnet or with a U, 83 quadrupole couplings lay typically 10% from the measured ones, but small ones can be far off, and in four salts with nearly degenerate d orbitals Fe's Mössbauer splittings were mostly 1.6 to 3 times too large."}, "notes": ["The gradients are for atoms at rest. Vzz is the tensor's principal value of largest size. A coupling is the size of eQVzz/h, for the isotope's tabulated quadrupole moment Q (Stone, IAEA, INDC(NDS)-0833, 2021). A site's number counts its element's sites in the structure's order.", "Spin–orbit coupling is left out, which can move the gradients at and beside Hf. In our tests it moved some heavy elements' by next to nothing, and Bi's in Bi₂Se₃ by over half.", "The gradients are those of the magnetic state, whose order, uneven filling of the orbitals or slight distortion can give a site a gradient or an asymmetry that the structure's symmetry forbids. Where it makes a site's atoms differ, the largest is given. An NQR line leaves out the hyperfine field of that order, which would split it.", "The remaining notes are on the crystal's structure and ground state.", "r²SCAN can give a metal moments that are too large, or that the real one lacks, and can choose the wrong order."], "caution": "Some of these results are doubtful; see the notes after them.", "values": {"sites": {"Sc": {"Vzz_1e21_V_per_m2": 0.19, "asymmetry": 0.0, "Vzz_axis": "along c", "isotope": "45Sc", "quadrupole_coupling_size_MHz": 1.02, "highest_NQR_line_MHz": 0.219}, "Mg": {"Vzz_1e21_V_per_m2": -0.61, "asymmetry": 0.0, "isotope": "25Mg", "quadrupole_coupling_size_MHz": 2.94, "highest_NQR_line_MHz": 0.882}, "Hf1": {"Vzz_1e21_V_per_m2": 7.62, "asymmetry": 0.0, "isotope": "177Hf", "quadrupole_coupling_size_MHz": 621, "highest_NQR_line_MHz": 133}, "Hf2": {"Vzz_1e21_V_per_m2": -0.84, "asymmetry": 0.0, "isotope": "177Hf", "quadrupole_coupling_size_MHz": 68.3, "highest_NQR_line_MHz": 14.6}}}, "structure": {"cell": {"a": 3.172, "c": 9.103}, "sites": [["Sc", "1a", 0, 0, 0], ["Mg", "1b", 0.5, 0.5, 0.2581], ["Hf", "1a", 0, 0, 0.5121], ["Hf", "1b", 0.5, 0.5, 0.7452]], "relaxed_in": "r²SCAN", "starting_structure": "a calculated one from the Alexandria database"}, "ground_state": {"method": "r²SCAN", "program": "dft", "energy_above_hull_meV_per_atom": 44, "magnetic_order": "antiferromagnetic"}, "notes_on_the_results": {"notes": ["At Mg, Hf1 and Hf2, a coarser mesh of k-points may change the gradient by up to a quarter, or by 0.04 × 10²¹ V/m² where it is small."]}, "run_times": {"this_property": ["r²SCAN single point with electric field gradients, 2 runs (8 atoms, spin-polarised): 90 s (1,024 k-points) and 2.8 min (2,166 k-points) on 16 vCPUs."]}}